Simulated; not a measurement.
{"material": "amorphous SiO₂/largely crystalline HfO₂ with an oxide layer of 50% Gd and 50% Zr", "family": "dipole layers between amorphous silica and largely crystalline hafnia", "design": {"dopant": "Gd", "codopant": "Zr", "share": 50}, "added_cations_1e14_per_cm2": {"Gd": 3.63, "Zr": 3.63}, "method": "Learned potentials made this structure. NEP89 quenched the two films, and PET-MAD relaxed them, and then, with every mass set to 25 u, melted the middle of the stack at 5000 K, held it at 3200 K for 4.5 ps, cooled it to 1400 K in 9 ps and then to 100 K, and relaxed it. r²SCAN in VASP at 420 eV (PAW, Γ point, dipole correction) then relaxed it for up to 12 steps, towards 0.12 eV/Å. Atoms tagged 0 stayed where the potentials put them, and those tagged 2 moved as one body. A threshold shift is the vacuum step of a blank, which is the same stack with a layer of HfO₂, less this stack's. The learned potential is poor for open 4f shells, so it melted Y in place of Gd, and only the DFT relaxation tells the two apart. There Gd is trivalent, with its 4f electrons held in the core, so their levels are left out of the gap. Our DFT code has no PAW file of Eu, Gd or Yb with 4f in the core, so VASP calculated these cells. The undoped ones are our DFT code's.", "check_against_measurements": "This method missed its check: for six elements, differences between mean shifts were 0.32 V off, where 0.25 was allowed and predicting no change gives 0.44. That supports a large change's direction, and not its size. The other quantities are unchecked. Measured with Gd alone, in other stacks: about −0.35 V from a cap of unknown dose, though +0.11 V without the gate's silicon overlayer (Caraveo-Frescas et al., Applied Physics Letters, 2012). No measured shift was compared for Zr.", "limits": "There is no silicon channel, gate metal or fixed charge, and the layer was put at the interface by hand. The potentials have no explicit long-range electrostatics. PET-MAD's energies favour large dipoles more than r²SCAN's do, so it probably exaggerates differences between layers. The slab's free faces can set its gap. The melt's height is fixed by an assumed volume for each oxide, which the added thickness mostly repeats.", "note": "This is one small glass. Its step scatters from glass to glass by 0.6 to 1.2 V, depending on the layer, so only the mean of many is a prediction. A state's shares are of its weight inside VASP's PAW spheres, and another division would give other shares.", "zero_of_the_shifts": "The blank only adds HfO₂ to HfO₂, which should shift nothing, yet its vacuum step lies 0.26 ± 0.05 V from that of the stack with no layer, for an unknown cause. So the zero of these shifts is unsure by about that much, and those from the blank were mostly more negative than the measured ones. This layer's mean shift is negative from the blank and positive from the stack with no layer, so the calculation doesn't show which way it moves a threshold.", "threshold_shift_of_all_cells_V": {"mean": -0.202, "standard_error": 0.063, "cells": 128, "mean_from_the_stack_with_no_layer": 0.063}, "r2SCAN": {"vacuum_step_hafnia_less_silica_eV": -2.28, "slab_gap_eV": 3.808, "highest_filled_state_shares": {"Si": 0.01, "O": 0.98, "Hf": 0.01, "Zr": 0.0, "Gd": 0.0}, "lowest_empty_state_shares": {"Si": 0.0, "O": 0.14, "Hf": 0.86, "Zr": 0.0, "Gd": 0.0}, "threshold_shift_V": 0.198, "largest_force_left_eV_per_angstrom": 0.16, "dopants": {"Gd": {"effective_coordination_number": 5.61, "oxygen_bond_angstrom": 2.292, "share_of_its_oxygens_on_Si": 0.06, "share_of_its_oxygens_on_Hf": 0.76}, "Zr": {"effective_coordination_number": 4.78, "oxygen_bond_angstrom": 2.037, "share_of_its_oxygens_on_Si": 0.19, "share_of_its_oxygens_on_Hf": 0.69}}, "Si_O_Si_bridges": 43, "oxygens_on_one_Si": 10, "O_O_bonds": 0}, "structure_from_the_learned_potentials": {"cell_angstrom": [10.5, 10.5, 29.0], "elements": "Si Si Si O O Si O Si O O O O O Si O Si O Si O O O Si O O Si O O O O O Si Si Si O Si Si O Si O O O O Si O Si O O O O O Si Si O O O Si Si O O O Si O O Si O O O O O O O O Hf O O O Hf O O O O O O O O O O O Hf Hf O O O O Hf O Hf Hf Hf Hf Hf O O O O Hf O Hf O Hf Hf O O O O Hf O O Hf O Hf Hf Hf O O Hf Hf O Hf Hf O O O O Hf O O O O O O O O O Zr O Zr O Gd O O O O O O Gd Zr O Gd Gd O O O O O Zr", "tags": "1000001001111010101000100000111111001100000110100011111111101111011010001222122122122221111112211121212112121222112111222112211122122121112212211111111111111111111111", "positions_angstrom": [[4.619, 6.785, 11.698], [4.351, 6.326, 8.668], [2.448, 8.462, 7.819], [2.838, 4.144, 5.979], [7.627, 9.33, 5.121], [5.653, 1.527, 7.568], [5.24, 0.652, 8.839], [7.677, 0.293, 5.815], [6.146, 0.677, 6.249], [7.285, 2.954, 10.928], [8.752, 7.193, 12.208], [3.95, 6.507, 10.231], [6.923, 8.777, 15.264], [7.079, 5.138, 5.921], [8.655, 9.832, 11.919], [1.261, 4.443, 6.228], [2.06, 3.956, 10.053], [0.442, 7.311, 6.169], [3.967, 9.92, 10.776], [1.574, 8.473, 6.435], [0.241, 3.421, 5.427], [9.214, 2.897, 5.744], [7.372, 5.122, 12.309], [8.537, 1.519, 5.085], [8.112, 7.9, 5.751], [5.745, 7.101, 8.509], [7.882, 7.853, 7.372], [10.353, 6.924, 7.62], [9.866, 3.615, 10.029], [10.486, 0.384, 13.579], [0.191, 7.364, 9.153], [8.927, 0.513, 12.968], [7.51, 6.437, 11.435], [0.423, 5.979, 9.931], [7.291, 6.694, 8.361], [4.309, 4.074, 6.657], [3.882, 7.99, 12.553], [9.496, 8.491, 11.574], [3.362, 9.729, 8.167], [4.557, 2.524, 6.97], [8.149, 4.062, 5.36], [8.451, 0.153, 7.233], [8.473, 1.536, 8.102], [9.652, 8.304, 9.992], [3.805, 0.191, 9.371], [7.405, 5.312, 7.513], [1.474, 8.334, 9.104], [3.285, 7.091, 7.733], [7.002, 2.208, 8.171], [9.685, 7.836, 5.317], [3.838, 9.635, 12.362], [8.796, 2.557, 10.66], [7.885, 6.355, 9.833], [4.314, 2.958, 11.041], [9.274, 1.924, 12.179], [1.009, 9.555, 13.472], [7.301, 10.343, 15.569], [8.949, 1.296, 9.626], [5.191, 6.192, 15.402], [4.376, 4.826, 8.092], [2.819, 2.637, 10.572], [6.154, 7.329, 11.499], [1.188, 8.987, 14.943], [0.655, 4.44, 9.449], [0.984, 4.418, 7.848], [2.829, 1.467, 9.432], [8.525, 10.242, 16.626], [9.368, 2.627, 7.342], [0.99, 1.173, 16.555], [7.318, 6.586, 5.187], [1.026, 5.926, 5.591], [5.529, 4.662, 5.732], [3.995, 8.314, 18.542], [3.835, 6.439, 22.093], [6.322, 1.193, 23.852], [3.835, 9.938, 22.095], [6.689, 3.097, 19.74], [6.364, 6.439, 21.895], [1.117, 6.435, 21.916], [5.183, 4.623, 20.218], [6.321, 4.69, 23.849], [3.523, 1.185, 23.913], [5.554, 1.21, 20.052], [8.762, 8.187, 23.915], [1.077, 4.686, 23.872], [6.322, 8.196, 23.845], [9.091, 2.932, 22.101], [10.324, 6.521, 18.206], [6.604, 9.861, 19.846], [1.87, 9.854, 16.594], [5.128, 8.21, 20.291], [10.435, 8.243, 20.288], [7.89, 0.554, 14.164], [6.364, 9.946, 21.891], [2.374, 6.436, 23.496], [0.345, 3.326, 17.952], [3.968, 4.436, 18.331], [1.016, 6.419, 19.785], [10.209, 1.184, 22.396], [4.48, 1.169, 17.814], [7.615, 9.937, 23.48], [2.695, 4.889, 16.78], [1.118, 9.937, 21.915], [8.192, 2.741, 18.462], [10.455, 4.674, 20.297], [2.373, 2.935, 23.495], [2.958, 2.547, 18.741], [10.206, 4.684, 22.398], [0.392, 9.61, 18.071], [7.615, 6.437, 23.482], [2.374, 9.936, 23.496], [9.091, 9.935, 22.099], [7.61, 8.046, 19.927], [2.424, 4.935, 19.585], [6.366, 2.935, 21.893], [1.275, 3.141, 19.737], [0.441, 1.21, 20.023], [8.348, 10.444, 19.264], [7.614, 2.933, 23.482], [3.522, 8.186, 23.912], [4.953, 4.689, 22.376], [0.774, 2.51, 13.213], [6.411, 6.449, 19.686], [1.119, 2.93, 21.913], [3.837, 2.938, 22.097], [1.319, 9.775, 19.836], [5.8, 3.753, 12.103], [4.774, 6.405, 18.349], [4.952, 8.19, 22.374], [4.954, 1.188, 22.376], [3.894, 2.579, 16.405], [1.078, 8.188, 23.873], [8.761, 4.683, 23.913], [7.421, 6.741, 17.695], [10.207, 8.187, 22.398], [6.074, 0.853, 16.008], [2.862, 8.015, 16.905], [3.61, 0.144, 16.156], [1.078, 1.188, 23.873], [8.764, 1.183, 23.914], [2.938, 10.272, 18.643], [9.092, 6.436, 22.103], [3.521, 4.688, 23.911], [5.46, 9.735, 18.163], [1.82, 3.008, 16.27], [5.625, 2.843, 13.781], [10.054, 5.288, 14.077], [2.368, 10.096, 12.871], [9.035, 8.384, 18.336], [8.519, 5.574, 15.479], [4.8, 0.013, 13.286], [1.102, 6.237, 14.48], [0.185, 3.553, 15.056], [7.684, 4.921, 19.662], [0.377, 8.538, 12.401], [3.052, 6.523, 15.344], [6.925, 6.834, 15.737], [1.872, 2.033, 11.721], [9.607, 1.193, 17.926], [9.012, 4.788, 17.868], [2.457, 2.363, 14.353], [5.502, 3.065, 18.165], [2.414, 7.972, 19.754], [0.158, 4.227, 12.546], [4.61, 5.407, 12.499], [4.482, 1.512, 14.647]]}, "structure_after_r2SCAN": {"cell_angstrom": [10.5, 10.5, 29.0], "elements": "Si Si Si O O Si O Si O O O O O Si O Si O Si O O O Si O O Si O O O O O Si Si Si O Si Si O Si O O O O Si O Si O O O O O Si Si O O O Si Si O O O Si O O Si O O O O O O O O Hf O O O Hf O O O O O O O O O O O Hf Hf O O O O Hf O Hf Hf Hf Hf Hf O O O O Hf O Hf O Hf Hf O O O O Hf O O Hf O Hf Hf Hf O O Hf Hf O Hf Hf O O O O Hf O O O O O O O O O Zr O Zr O Gd O O O O O O Gd Zr O Gd Gd O O O O O Zr", "tags": "1000001001111010101000100000111111001100000110100011111111101111011010001222122122122221111112211121212112121222112111222112211122122121112212211111111111111111111111", "positions_angstrom": [[4.612, 6.725, 11.696], [4.351, 6.326, 8.668], [2.448, 8.462, 7.819], [2.838, 4.144, 5.979], [7.627, 9.33, 5.121], [5.653, 1.527, 7.568], [5.266, 0.638, 8.838], [7.677, 0.293, 5.815], [6.146, 0.677, 6.249], [7.362, 2.896, 10.934], [8.637, 7.285, 12.241], [3.933, 6.452, 10.236], [7.202, 8.912, 15.318], [7.079, 5.138, 5.921], [8.774, 9.921, 11.923], [1.261, 4.443, 6.228], [2.109, 3.914, 10.034], [0.442, 7.311, 6.169], [4.065, 9.816, 10.749], [1.574, 8.473, 6.435], [0.241, 3.421, 5.427], [9.214, 2.897, 5.744], [7.363, 5.129, 12.185], [8.537, 1.519, 5.085], [8.112, 7.9, 5.751], [5.745, 7.101, 8.509], [7.882, 7.853, 7.372], [10.353, 6.924, 7.62], [9.918, 3.642, 10.044], [10.632, 0.429, 13.588], [0.213, 7.352, 9.162], [9.082, 0.601, 12.956], [7.493, 6.482, 11.394], [0.496, 5.975, 9.936], [7.291, 6.694, 8.361], [4.309, 4.074, 6.657], [3.919, 7.925, 12.606], [9.507, 8.506, 11.646], [3.362, 9.729, 8.167], [4.557, 2.524, 6.97], [8.149, 4.062, 5.36], [8.451, 0.153, 7.233], [8.473, 1.536, 8.102], [9.738, 8.289, 10.081], [3.849, 0.144, 9.38], [7.405, 5.312, 7.513], [1.485, 8.335, 9.103], [3.285, 7.091, 7.733], [7.002, 2.208, 8.171], [9.685, 7.836, 5.317], [3.882, 9.562, 12.331], [8.884, 2.556, 10.659], [7.932, 6.409, 9.814], [4.394, 2.958, 11.003], [9.437, 1.988, 12.167], [1.084, 9.546, 13.518], [7.596, 10.476, 15.614], [9.007, 1.304, 9.611], [5.737, 6.115, 15.397], [4.376, 4.826, 8.092], [2.891, 2.621, 10.576], [6.11, 7.325, 11.428], [1.384, 9.109, 15.015], [0.711, 4.436, 9.45], [0.984, 4.418, 7.848], [2.861, 1.406, 9.492], [8.875, 10.382, 16.605], [9.368, 2.627, 7.342], [1.416, 1.285, 16.553], [7.318, 6.586, 5.187], [1.026, 5.926, 5.591], [5.529, 4.662, 5.732], [4.425, 8.478, 18.497], [4.331, 6.615, 22.06], [6.818, 1.369, 23.82], [4.331, 10.115, 22.062], [7.069, 3.26, 19.703], [6.86, 6.616, 21.863], [1.613, 6.611, 21.884], [5.616, 4.802, 20.204], [6.817, 4.867, 23.817], [4.019, 1.362, 23.88], [5.993, 1.38, 20.075], [9.258, 8.363, 23.883], [1.573, 4.862, 23.84], [6.818, 8.372, 23.813], [9.587, 3.108, 22.068], [10.777, 6.688, 18.199], [7.016, 10.034, 19.824], [2.245, 9.946, 16.585], [5.557, 8.385, 20.259], [10.892, 8.408, 20.28], [8.079, 0.674, 14.177], [6.86, 10.122, 21.859], [2.87, 6.612, 23.463], [0.757, 3.475, 17.943], [4.38, 4.636, 18.331], [1.453, 6.593, 19.772], [10.705, 1.36, 22.363], [4.892, 1.304, 17.72], [8.111, 10.114, 23.448], [3.175, 5.01, 16.744], [1.614, 10.114, 21.882], [8.56, 2.889, 18.445], [10.904, 4.846, 20.273], [2.869, 3.111, 23.463], [3.321, 2.737, 18.619], [10.702, 4.86, 22.366], [0.82, 9.757, 18.068], [8.111, 6.613, 23.45], [2.87, 10.113, 23.464], [9.587, 10.111, 22.066], [8.019, 8.214, 19.91], [2.847, 5.102, 19.564], [6.862, 3.112, 21.86], [1.7, 3.31, 19.706], [0.889, 1.374, 20.016], [8.765, 10.602, 19.266], [8.11, 3.11, 23.449], [4.018, 8.362, 23.879], [5.449, 4.865, 22.344], [0.981, 2.518, 13.3], [6.845, 6.613, 19.658], [1.615, 3.107, 21.881], [4.333, 3.114, 22.064], [1.762, 9.938, 19.808], [5.894, 3.732, 12.044], [5.205, 6.575, 18.331], [5.448, 8.366, 22.342], [5.45, 1.365, 22.343], [4.283, 2.648, 16.298], [1.574, 8.364, 23.84], [9.257, 4.86, 23.881], [7.839, 6.873, 17.69], [10.703, 8.363, 22.365], [6.378, 0.983, 16.058], [3.346, 8.161, 16.83], [3.974, 0.224, 16.142], [1.574, 1.364, 23.84], [9.26, 1.359, 23.882], [3.364, 10.42, 18.619], [9.588, 6.612, 22.071], [4.017, 4.864, 23.878], [5.878, 9.9, 18.148], [2.252, 3.12, 16.3], [5.896, 2.791, 13.696], [10.548, 5.39, 14.128], [2.372, 9.996, 12.725], [9.44, 8.544, 18.298], [9.021, 5.77, 15.496], [4.822, -0.064, 13.28], [1.657, 6.289, 14.396], [0.573, 3.67, 15.122], [8.087, 5.072, 19.648], [0.292, 8.45, 12.641], [3.605, 6.62, 15.231], [7.378, 6.957, 15.719], [2.005, 2.042, 11.786], [10.007, 1.351, 17.896], [9.436, 4.94, 17.856], [2.735, 2.374, 14.339], [5.854, 3.222, 18.148], [2.837, 8.128, 19.679], [0.386, 4.228, 12.603], [4.651, 5.372, 12.544], [4.706, 1.526, 14.573]]}, "run_times": ["melt and quench of 2 cells with the learned potential PET-MAD, 64 runs (166 atoms): 2,068 to 4,930 s each on 4 vCPUs (AMD EPYC, Intel Xeon).", "r²SCAN relaxation in VASP, 128 runs (166 atoms): 1,004 to 11,550 s each on 16 vCPUs (AMD EPYC, Intel Xeon).", "HSE06 single point in VASP, 4 runs (166 atoms): 1,607 to 2,056 s each on 16 vCPUs (AMD EPYC, Intel Xeon)."]}